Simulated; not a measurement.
{"defect": "a vacancy of S", "place": "1.5 Å into the monolayer MoS₂ from interface 1, monolayer MoS₂ under amorphous Al₂O₃", "stack": "amorphous Al₂O₃ on monolayer MoS₂", "series": ["the S vacancy in a stack of amorphous Al₂O₃ on monolayer MoS₂, by its depth at interface 1, monolayer MoS₂ under amorphous Al₂O₃"], "model": "The clean cell has 210 atoms and is 12.7 × 11.0 Å in the plane. It repeats 6 Å of monolayer MoS₂ and 13 Å of amorphous Al₂O₃, with no vacuum. The periodic stack alternates unstrained monolayer MoS₂ with amorphous Al₂O₃, whose outermost O atoms are 11 Å apart, across van der Waals gaps. The oxide's faces have 2.9 hydroxyl groups per nm². The oxide was melted and quenched alone, between flat walls, on the learned potential NEP89, and then annealed on the learned potential PET-MAD, while a restraint kept the film from polarising along the normal. This one was chosen from 8 that r²SCAN+rVV10 relaxed, by their energies, gaps, built-in fields and odd coordinations. r²SCAN+rVV10 aged it by keeping whichever of 168 local disturbances lowered it, and relaxed its atoms and its period. It is one model of many possible local structures. The disorder of so small a cell leaves a built-in field of about 0.4 V/nm in the film, in HSE06, which shifts its levels with depth.", "method": "Plane-wave PAW DFT in our DFT code, with waves that fade out about a cutoff of 510 eV and end at 561, the one k-point (¼, ¼, ¼) and 0.01 eV of Gaussian smearing. The meta-GGA r²SCAN and the screened hybrid HSE06 each relaxed all the atoms, at a fixed lattice. In this stack r²SCAN has rVV10 and HSE06 has D3(BJ), and the others have no dispersion. In the model that corrects for periodic images, the sheet has its bulk crystal's permittivities over one layer's spacing, and a further 0.6 Å of vacuum, with smoothed edges, parts it from the insulator on each side. That width was fitted to the far atoms' potentials in 58 charged states of such stacks with glasses, and in five with h-BN. The learned potential PET-MAD, which knows no charge, relaxed 48 starts near this site and proposed 6 forms. Rough neutral single points, and then the relaxed states' orbitals, suggested which charges could be stable with the Fermi level between about -0.2 and 2.4 eV on HSE06's scale below. No charge past ±4 was tried, nor past ±2 in a cell that differs from the clean one only by an O atom or an added H. r²SCAN relaxed the likeliest forms, and some that were built by rule, with the charge +4, +3, +2, +1, 0, −1, −2, −3 or −4. In each charge that it held, it also relaxed any new form among the lowest two that another learned potential found from those forms and 32 or more distortions. That search had two rounds, whose starts and forms are counted together, repeats included. The second had more and other distortions, and handed up to twice as many forms to r²SCAN. HSE06 relaxed the lowest of them and further starts, with the charge +2, +1, 0, −1, −2 or −3. Each charge's lowest state was then solved again, in every functional, with a free spin and a search for lower electronic states. A charge counts only if it stays at the defect. Its periodic images are removed by this study's own solution of Komsa and Pasquarello's model, with a Gaussian charge and a fitted dipole between layers of calculated permittivity, lined up at the far atoms. As a check, HSE06 relaxed each state again in a cell of twice the area, without that search. A layer's band edges are calculated apart, in the same functional on a k-mesh, and lined up by the potential at its inner atoms. They are the bulk material's, and lack a thin layer's confinement, though a monolayer's are those of the lone sheet. A crystal's have r²SCAN's shift from spin–orbit coupling, which nothing else has, and a glass's lie in the tails of its bands. No energy has vibrations or temperature.", "known_errors": "Against 10 measured levels of dangling bonds at Si and SiC under SiO₂, HSE06 was 0.58 eV off on average (28% of the gap). That failed our check, as it did no better between like cases than predicting no change. On Si its +1/0 levels were on average 0.31 eV too low (28%), and its 0/−1 levels 0.13 eV too high (12%). On SiC those of a C adatom over a second-layer C, which may not be the measured centre, were 2.01 eV too high (62%). Against 46 measured levels of main-group defects in bulk crystals, placed in the middle of such stacks' channels, HSE06 gave a value for 43, and was 0.13 eV off on average (7% of the gap). That missed our marks, but beat predicting no change between like cases. Against 24 measured levels of transition metals placed likewise, HSE06 was 0.18 eV off on average (13% of the gap). That passed our check. Against 9 measured levels in insulators, which are less surely assigned, HSE06 gave a value for 7, and was 0.54 eV off on average (8% of the insulator's calculated gap), mostly too low. That missed our marks, but beat predicting no change between like cases. Against 36 measured valence offsets at insulators, HSE06 was 0.73 eV off on average (36% of their size), mostly too low. That missed our marks, but beat predicting no change between like cases. HSE06's isotropic hyperfine couplings were a median of 22% from 9 measured ones. That missed our marks, but beat predicting no change between like cases. This stack's HSE06 barrier for holes from MoS₂ into amorphous Al₂O₃, as a mean over its interfaces, is 2.48 eV (75%) under one laboratory's measurement, which was probably on sapphire. A 4×4 k-mesh moved r²SCAN's formation energies of seven defects by up to 0.03 eV (about 1%) in a stack on Si that is 12 Å wide, and a Si vacancy's by 0.18 eV (about 5%) in one of 11 Å. The search for forms had one round unless the method says two, and it can miss a lower one, above all in a glass. After one round, a harder search put some charge over 0.1 eV lower in r²SCAN in 18 of 70 random defects, by 0.55 eV on average (19% of those formation energies) and up to 1.3. After two, a third round did so in 8 of 50 others, by 0.47 eV on average (23% of those formation energies) and up to 1.0. A state with fewer than two unpaired electrons had our DFT code's light search for lower electronic states, and its standard one lowered none of 180 such states. In 139 defects, VASP's r²SCAN levels on the same structures differed by 0.02 eV on average (0.8% of the first layer's HSE06 gap).", "notes": ["HSE06's charge −1 has opposed spins, and is a broken-symmetry state."], "conventions": "Edges, levels and orbitals count from each functional's own valence edge of monolayer MoS₂, where that layer comes nearest to the defect. A formation energy has the Fermi level there, and exchanges atoms with orthorhombic S₈. A solid element has its r²SCAN structure, a dense k-mesh, and no spin unless it's Cr, Mn, Fe, Co or Ni. Atoms keep their numbers in the clean stack. The near atoms' places count from the defect's centre, with z across the layers. Each is at its periodic image nearest that, so a bond may cross the cell's edge. An IAO charge is an atom's charge in our DFT code's intrinsic atomic orbitals. A distortion leaves out any shift of the whole sheet against the film.", "the_site_in_the_clean_stack_in_HSE06": {"atoms": [{"atom": "S24", "bonds_angstrom": ["Mo 2.390", "Mo 2.391", "Mo 2.391"], "bond_angles_degrees": [82.7, 82.8, 83.0], "iao_charge": -0.19}], "distances_between_its_neighbours_angstrom": [3.16, 3.16, 3.17]}, "band_edges_eV": {"HSE06": {"monolayer MoS₂": {"valence": 0.0, "conduction": 2.12}, "amorphous Al₂O₃": {"valence": -0.53, "conduction": 4.9}}, "HISS": {"monolayer MoS₂": {"valence": 0.0, "conduction": 2.14}, "amorphous Al₂O₃": {"valence": -1.05, "conduction": 5.46}}, "TASK": {"monolayer MoS₂": {"valence": 0.0, "conduction": 1.76}, "amorphous Al₂O₃": {"valence": -0.02, "conduction": 6.09}}, "r²SCAN": {"monolayer MoS₂": {"valence": 0.0, "conduction": 1.73}, "amorphous Al₂O₃": {"valence": -0.01, "conduction": 4.28}}}, "lowest held charges as the Fermi level rises through the gap of monolayer MoS₂": {"HSE06": ["+1", "0", "−1", "−2"], "HISS": ["+1", "0", "−1", "−2"], "TASK": ["0", "−1"], "r²SCAN": ["0", "−1"]}, "charge_transition_levels": [{"charges": "+1/0", "eV": {"HSE06": 0.11, "HISS": 0.07}, "against monolayer MoS₂": {"in the gap": ["HSE06", "HISS"]}, "in_HSE06": {"both_charges_can_be_the_lowest": true, "mass_weighted_distortion_angstrom_root_u": 1.7, "from the edges of monolayer MoS₂, eV": {"over_valence": 0.11, "under_conduction": 2.01}, "from the edges of amorphous Al₂O₃, eV": {"over_valence": 0.65, "under_conduction": 4.79}, "at the fixed atoms of charge +1": {"vertical_level_eV": 0.28, "relaxation_energy_eV": 0.17}, "eV in a cell of twice the area": 0.08}}, {"charges": "0/−1", "eV": {"HSE06": 1.4, "HISS": 1.14, "TASK": 1.44, "r²SCAN": 1.27}, "against monolayer MoS₂": {"in the gap": ["HSE06", "HISS", "TASK", "r²SCAN"]}, "in_HSE06": {"both_charges_can_be_the_lowest": true, "mass_weighted_distortion_angstrom_root_u": 5.0, "note": "The two charges differ in their bonds, so the distortion and any relaxation energy include that rebonding, which may have a barrier.", "from the edges of monolayer MoS₂, eV": {"over_valence": 1.4, "under_conduction": 0.72}, "from the edges of amorphous Al₂O₃, eV": {"over_valence": 1.93, "under_conduction": 3.51}, "at the fixed atoms of charge 0": {"vertical_level_eV": 1.71, "relaxation_energy_eV": 0.31}, "at the fixed atoms of charge −1": {"vertical_level_eV": 1.13, "relaxation_energy_eV": 0.27}, "eV in a cell of twice the area": 1.41}}, {"charges": "−1/−2", "eV": {"HSE06": 2.06, "HISS": 1.97, "TASK": 2.06, "r²SCAN": 1.83}, "against monolayer MoS₂": {"in the gap": ["HSE06", "HISS"], "over the conduction edge": ["TASK", "r²SCAN"]}, "in_HSE06": {"both_charges_can_be_the_lowest": true, "mass_weighted_distortion_angstrom_root_u": 1.3, "from the edges of monolayer MoS₂, eV": {"over_valence": 2.06, "under_conduction": 0.06}, "from the edges of amorphous Al₂O₃, eV": {"over_valence": 2.59, "under_conduction": 2.85}, "at the fixed atoms of charge −1": {"vertical_level_eV": 2.31, "relaxation_energy_eV": 0.26}, "at the fixed atoms of charge −2": {"vertical_level_eV": 1.92, "relaxation_energy_eV": 0.13}, "eV in a cell of twice the area": 2.05}}], "U = E(q+1) + E(q−1) − 2E(q), in eV, by q": {"0": {"HSE06": 1.28, "HISS": 1.06}, "−1": {"HSE06": 0.66, "HISS": 0.84, "TASK": 0.61, "r²SCAN": 0.56}}, "charge_states": [{"charge": "+1", "formation_energy_eV": {"HSE06": 3.42, "HISS": 3.11}, "in_HSE06": {"net_spin_moment_mu_B": 1, "atoms": [{"atom": "Mo38", "bonds_angstrom": {"S27": 2.356, "S25": 2.36, "S40": 2.372, "S39": 2.374, "S28": 2.374}, "iao_charge": 0.39, "iao_charge_in_the_clean_stack": 0.41}, {"atom": "Mo35", "bonds_angstrom": {"S25": 2.362, "S22": 2.373, "S21": 2.373, "S36": 2.374, "S37": 2.376}, "iao_charge": 0.4, "iao_charge_in_the_clean_stack": 0.41}, {"atom": "Mo23", "bonds_angstrom": {"S25": 2.363, "S11": 2.364, "S10": 2.369, "S13": 2.371, "S14": 2.381}, "iao_charge": 0.4, "iao_charge_in_the_clean_stack": 0.41}], "distances_across_the_defect_angstrom": {"Mo38–Mo23": 3.11, "Mo38–Mo35": 3.11, "Mo35–Mo23": 3.12}, "largest_move_of_a_host_atom_angstrom": {"within 5 Å": 0.39, "beyond": 0.42}, "hirshfeld_spins": {"Mo38": 0.14, "Mo35": 0.12, "Mo9": 0.09, "Mo23": 0.09}, "hyperfine_couplings_MHz": [{"atom": "Mo23", "isotope": "Mo-95", "isotropic": -36.5, "principal_values": [-46.9, -32.6, -30.0]}, {"atom": "Mo38", "isotope": "Mo-95", "isotropic": -32.7, "principal_values": [-44.7, -28.7, -24.8]}, {"atom": "Mo35", "isotope": "Mo-95", "isotropic": -32.4, "principal_values": [-43.7, -28.8, -24.7]}, {"atom": "Mo32", "isotope": "Mo-95", "isotropic": 3.2, "principal_values": [-0.7, 3.2, 7.1]}], "localised_orbitals": [{"eV": 0.08, "spin": "down", "filling": 0.0, "share_on_the_near_atoms": 0.47, "largest_shares": {"Mo38": 0.1, "Mo35": 0.1, "Mo23": 0.09, "Mo9": 0.05}}, {"eV": 1.15, "spin": "up", "filling": 0.0, "share_on_the_near_atoms": 0.75, "largest_shares": {"Mo35": 0.27, "Mo38": 0.22, "Mo23": 0.09}}, {"eV": 1.2, "spin": "up", "filling": 0.0, "share_on_the_near_atoms": 0.78, "largest_shares": {"Mo23": 0.31, "Mo38": 0.16, "Mo35": 0.12}}], "included_correction_for_periodic_images_eV": 0.05, "near_atoms_angstrom": {"Mo23": [-1.41, -0.97, -1.56], "Mo38": [0.15, 1.72, -1.57], "Mo35": [1.7, -0.98, -1.56], "S27": [-1.41, 2.59, -0.04], "S13": [-2.97, -0.06, -0.01], "S10": [-1.4, -2.74, 0.01], "S25": [0.15, -0.08, -3.1], "S39": [1.69, 2.62, -0.01], "S21": [1.69, -2.76, 0.01], "S36": [3.25, -0.07, 0.0], "O167": [-0.92, 0.48, 3.65], "Mo26": [-3.01, 1.74, -1.56], "Mo20": [0.14, -3.7, -1.52], "Mo45": [3.29, 1.74, -1.54], "O109": [0.19, -2.31, 3.47], "Al91": [0.3, -0.69, 4.13], "S28": [-1.41, 2.68, -3.08], "S14": [-3.02, -0.1, -3.09], "H206": [-1.8, 3.47, 1.97], "S11": [-1.46, -2.8, -3.05], "S40": [1.71, 2.68, -3.08], "S22": [1.74, -2.8, -3.08], "S37": [3.31, -0.1, -3.08]}}, "change of HSE06's formation energy in a cell of twice the area, eV": 0.02}, {"charge": "0", "formation_energy_eV": {"HSE06": 3.53, "HISS": 3.18, "r²SCAN": 3.05}, "in_HSE06": {"net_spin_moment_mu_B": 0, "atoms": [{"atom": "Mo38", "bonds_angstrom": {"S25": 2.354, "S27": 2.37, "S28": 2.371, "S40": 2.373, "S39": 2.382}, "iao_charge": 0.37, "iao_charge_in_the_clean_stack": 0.41}, {"atom": "Mo35", "bonds_angstrom": {"S25": 2.355, "S22": 2.374, "S37": 2.375, "S21": 2.383, "S36": 2.384}, "iao_charge": 0.38, "iao_charge_in_the_clean_stack": 0.41}, {"atom": "Mo23", "bonds_angstrom": {"S25": 2.356, "S11": 2.364, "S14": 2.381, "S13": 2.381, "S10": 2.383}, "iao_charge": 0.38, "iao_charge_in_the_clean_stack": 0.41}], "distances_across_the_defect_angstrom": {"Mo38–Mo35": 3.07, "Mo38–Mo23": 3.07, "Mo35–Mo23": 3.08}, "largest_move_of_a_host_atom_angstrom": {"within 5 Å": 0.14, "beyond": 0.1}, "localised_orbitals": [{"eV": -0.17, "spin": "both", "filling": 1.0, "share_on_the_near_atoms": 0.47, "largest_shares": {"Mo23": 0.1, "Mo35": 0.1, "Mo38": 0.1, "Mo41": 0.04}}, {"eV": 1.76, "spin": "both", "filling": 0.0, "share_on_the_near_atoms": 0.74, "largest_shares": {"Mo35": 0.23, "Mo38": 0.2, "Mo23": 0.14}}, {"eV": 1.79, "spin": "both", "filling": 0.0, "share_on_the_near_atoms": 0.76, "largest_shares": {"Mo23": 0.24, "Mo38": 0.18, "Mo35": 0.16}}], "included_correction_for_periodic_images_eV": 0.0, "near_atoms_angstrom": {"Mo23": [-1.52, -0.81, -1.59], "Mo35": [1.56, -0.82, -1.59], "Mo38": [0.03, 1.84, -1.6], "S10": [-1.52, -2.59, 0.0], "S21": [1.56, -2.61, -0.01], "S13": [-3.08, 0.08, -0.03], "S36": [3.11, 0.08, -0.02], "S27": [-1.54, 2.74, -0.06], "S25": [0.02, 0.06, -3.14], "S39": [1.56, 2.76, -0.03], "O167": [-0.88, 0.44, 3.67], "Mo20": [0.02, -3.56, -1.55], "Mo26": [-3.14, 1.89, -1.57], "Mo45": [3.16, 1.89, -1.56], "O109": [0.23, -2.34, 3.48], "Al91": [0.34, -0.71, 4.13], "H206": [-1.66, 3.5, 1.95], "S11": [-1.59, -2.65, -3.07], "S22": [1.61, -2.65, -3.1], "S14": [-3.14, 0.05, -3.11], "S37": [3.18, 0.05, -3.09], "S28": [-1.53, 2.82, -3.09], "S40": [1.58, 2.82, -3.1]}}, "change of HSE06's formation energy in a cell of twice the area, eV": -0.01}, {"charge": "−1", "formation_energy_eV": {"HSE06": 4.93, "HISS": 4.32, "r²SCAN": 4.32}, "in_HSE06": {"net_spin_moment_mu_B": 1, "atoms": [{"atom": "Mo38", "bonds_angstrom": {"S40": 2.354, "S25": 2.362, "S39": 2.379, "S27": 2.386, "S28": 2.387}, "iao_charge": 0.35, "iao_charge_in_the_clean_stack": 0.41}, {"atom": "Mo35", "bonds_angstrom": {"S25": 2.36, "S37": 2.38, "S22": 2.381, "S21": 2.384, "S36": 2.39}, "iao_charge": 0.36, "iao_charge_in_the_clean_stack": 0.41}, {"atom": "Mo23", "bonds_angstrom": {"S11": 2.352, "S25": 2.365, "S10": 2.381, "S14": 2.393, "S13": 2.395}, "iao_charge": 0.36, "iao_charge_in_the_clean_stack": 0.41}], "distances_across_the_defect_angstrom": {"Mo38–Mo35": 3.08, "Mo35–Mo23": 3.1, "Mo38–Mo23": 3.2}, "new_bonds_angstrom": {"Al58–O141": 2.13, "Al99–O135": 2.1}, "largest_move_of_a_host_atom_angstrom": {"within 5 Å": 0.18, "beyond": 0.48}, "hirshfeld_spins": {"Mo38": 0.64, "Mo23": 0.63, "Mo35": -0.32}, "hyperfine_couplings_MHz": [{"atom": "Mo38", "isotope": "Mo-95", "isotropic": 42.2, "principal_values": [16.9, 31.2, 78.7]}, {"atom": "Mo23", "isotope": "Mo-95", "isotropic": 38.6, "principal_values": [12.0, 29.2, 74.6]}, {"atom": "Mo35", "isotope": "Mo-95", "isotropic": 14.3, "principal_values": [-0.6, 7.4, 36.2]}, {"atom": "Mo26", "isotope": "Mo-95", "isotropic": -8.4, "principal_values": [-16.5, -7.4, -1.4]}], "localised_orbitals": [{"eV": 0.28, "spin": "up", "filling": 1.0, "share_on_the_near_atoms": 0.61, "largest_shares": {"Mo23": 0.15, "Mo38": 0.15, "Mo35": 0.08, "S25": 0.07}}, {"eV": 0.36, "spin": "down", "filling": 1.0, "share_on_the_near_atoms": 0.54, "largest_shares": {"Mo23": 0.12, "Mo38": 0.1, "Mo35": 0.07, "S25": 0.07}}, {"eV": 0.62, "spin": "down", "filling": 1.0, "share_on_the_near_atoms": 0.59, "largest_shares": {"Mo35": 0.23, "Mo38": 0.09, "Mo23": 0.08, "Mo42": 0.05}}, {"eV": 1.11, "spin": "up", "filling": 1.0, "share_on_the_near_atoms": 0.77, "largest_shares": {"Mo23": 0.28, "Mo38": 0.27, "Mo35": 0.04}}, {"eV": 2.42, "spin": "down", "filling": 0.0, "share_on_the_near_atoms": 0.72, "largest_shares": {"Mo35": 0.23, "Mo38": 0.16, "Mo23": 0.14}}, {"eV": 2.44, "spin": "up", "filling": 0.0, "share_on_the_near_atoms": 0.7, "largest_shares": {"Mo35": 0.32, "Mo23": 0.1, "Mo38": 0.1}}, {"eV": 2.64, "spin": "down", "filling": 0.0, "share_on_the_near_atoms": 0.68, "largest_shares": {"Mo38": 0.15, "Mo23": 0.15, "Mo35": 0.11, "Mo45": 0.06}}], "included_correction_for_periodic_images_eV": 0.01, "near_atoms_angstrom": {"Mo35": [1.58, -0.74, -1.58], "Mo23": [-1.52, -0.79, -1.63], "Mo38": [0.11, 1.96, -1.63], "S10": [-1.48, -2.54, -0.01], "S21": [1.58, -2.54, -0.01], "S13": [-3.04, 0.13, -0.03], "S25": [0.05, 0.14, -3.13], "S36": [3.14, 0.16, 0.0], "S27": [-1.47, 2.81, -0.06], "S39": [1.62, 2.84, -0.01], "O167": [-0.89, 0.44, 3.68], "Mo20": [0.05, -3.5, -1.55], "Mo26": [-3.12, 1.96, -1.54], "Mo45": [3.21, 1.98, -1.54], "O109": [0.28, -2.31, 3.42], "Al91": [0.36, -0.7, 4.12], "S22": [1.65, -2.58, -3.09], "S11": [-1.56, -2.62, -3.1], "H206": [-1.58, 3.56, 1.95], "S14": [-3.14, 0.15, -3.11], "S37": [3.21, 0.13, -3.08], "S28": [-1.53, 2.89, -3.08], "S40": [1.66, 2.92, -3.12]}}, "change of HSE06's formation energy in a cell of twice the area, eV": 0.0}, {"charge": "−2", "formation_energy_eV": {"HSE06": 6.99, "HISS": 6.29, "r²SCAN": 6.14}, "in_HSE06": {"net_spin_moment_mu_B": 2, "atoms": [{"atom": "Mo38", "bonds_angstrom": {"S25": 2.366, "S28": 2.373, "S40": 2.373, "S27": 2.38, "S39": 2.388}, "iao_charge": 0.31, "iao_charge_in_the_clean_stack": 0.41}, {"atom": "Mo35", "bonds_angstrom": {"S25": 2.37, "S37": 2.373, "S22": 2.373, "S21": 2.388, "S36": 2.397}, "iao_charge": 0.33, "iao_charge_in_the_clean_stack": 0.41}, {"atom": "Mo23", "bonds_angstrom": {"S25": 2.37, "S11": 2.373, "S14": 2.376, "S13": 2.39, "S10": 2.39}, "iao_charge": 0.32, "iao_charge_in_the_clean_stack": 0.41}], "distances_across_the_defect_angstrom": {"Mo38–Mo35": 3.14, "Mo38–Mo23": 3.15, "Mo35–Mo23": 3.16}, "new_bonds_angstrom": {"Al58–O141": 2.08, "Al99–O135": 2.09}, "largest_move_of_a_host_atom_angstrom": {"within 5 Å": 0.27, "beyond": 0.5}, "hirshfeld_spins": {"Mo23": 0.68, "Mo35": 0.67, "Mo38": 0.67}, "hyperfine_couplings_MHz": [{"atom": "Mo38", "isotope": "Mo-95", "isotropic": 36.2, "principal_values": [26.0, 26.4, 56.2]}, {"atom": "Mo23", "isotope": "Mo-95", "isotropic": 34.8, "principal_values": [24.1, 25.5, 54.7]}, {"atom": "Mo35", "isotope": "Mo-95", "isotropic": 34.3, "principal_values": [23.7, 25.1, 54.2]}, {"atom": "Mo20", "isotope": "Mo-95", "isotropic": -6.4, "principal_values": [-10.4, -6.2, -2.6]}], "localised_orbitals": [{"eV": 0.97, "spin": "down", "filling": 1.0, "share_on_the_near_atoms": 0.55, "largest_shares": {"Mo35": 0.1, "Mo23": 0.1, "Mo20": 0.08, "S25": 0.06}}, {"eV": 1.56, "spin": "down", "filling": 1.0, "share_on_the_near_atoms": 0.76, "largest_shares": {"Mo38": 0.19, "Mo23": 0.17, "Mo35": 0.17, "S25": 0.04}}, {"eV": 1.83, "spin": "up", "filling": 1.0, "share_on_the_near_atoms": 0.78, "largest_shares": {"Mo38": 0.26, "Mo23": 0.26, "Mo35": 0.1}}, {"eV": 1.86, "spin": "up", "filling": 1.0, "share_on_the_near_atoms": 0.79, "largest_shares": {"Mo35": 0.32, "Mo23": 0.16, "Mo38": 0.14}}, {"eV": 3.35, "spin": "down", "filling": 0.0, "share_on_the_near_atoms": 0.63, "largest_shares": {"Mo23": 0.13, "Mo38": 0.12, "Mo35": 0.11, "Mo45": 0.06}}, {"eV": 3.4, "spin": "down", "filling": 0.0, "share_on_the_near_atoms": 0.6, "largest_shares": {"Mo38": 0.12, "Mo35": 0.1, "Mo23": 0.09, "Mo20": 0.07}}], "included_correction_for_periodic_images_eV": 0.1, "near_atoms_angstrom": {"Mo23": [-1.47, -0.75, -1.63], "Mo35": [1.69, -0.77, -1.61], "Mo38": [0.13, 1.96, -1.63], "S10": [-1.42, -2.51, -0.01], "S13": [-2.98, 0.15, -0.01], "S21": [1.65, -2.54, -0.01], "S25": [0.13, 0.14, -3.14], "S27": [-1.42, 2.81, -0.05], "S36": [3.2, 0.15, 0.0], "S39": [1.66, 2.83, -0.02], "O167": [-0.91, 0.44, 3.69], "Mo20": [0.12, -3.51, -1.54], "Mo26": [-3.07, 1.98, -1.53], "Mo45": [3.29, 1.98, -1.53], "O109": [0.27, -2.31, 3.43], "Al91": [0.35, -0.69, 4.11], "S11": [-1.49, -2.62, -3.09], "H206": [-1.56, 3.57, 1.93], "S14": [-3.09, 0.17, -3.1], "S22": [1.71, -2.62, -3.1], "S28": [-1.49, 2.9, -3.09], "S37": [3.31, 0.16, -3.08], "S40": [1.73, 2.91, -3.11]}}, "change of HSE06's formation energy in a cell of twice the area, eV": 0.0, "higher_forms_without_the_electronic_search": {"HSE06": [{"eV_higher": 0.32, "net_spin_moment_mu_B": 0, "new_bonds_angstrom": {"Al58–O141": 2.09, "Al99–O135": 2.09}}], "r²SCAN": [{"eV_higher": 0.18, "net_spin_moment_mu_B": 0, "new_bonds_angstrom": {"Al58–O141": 2.08, "Al99–O135": 2.12}}]}}], "to_add_to_HSE06's_formation_energies_eV": {"with S from monolayer MoS₂ that is in equilibrium with the element Mo": -1.45}, "HSE06's levels beyond that range, without the electronic search, eV": {"−2/−3": 3.15}, "charges_tried_and_not_held": {"HSE06": {"+2": "a hole lay in the stack's own filled states, wholly or in part"}, "TASK": {"+1": "a hole lay in the stack's own filled states, wholly or in part"}, "r²SCAN": {"+4": "a hole lay in the stack's own filled states, wholly or in part", "+3": "a hole lay in the stack's own filled states, wholly or in part", "+2": "a hole lay in the stack's own filled states, wholly or in part", "+1": "a hole lay in the stack's own filled states, wholly or in part"}}, "agreement_of_the_functionals": {"formation_energies_of_one_sign": "4 of 4"}, "run_times": ["r²SCAN relaxation in our DFT code, 25 runs (209 to 210 atoms): 71 to 1,337 s each on 16 vCPUs (AMD EPYC, AMD EPYC 9755, Intel Xeon).", "search of the defect's forms with the learned potential PET-MAD, 2 runs (209 atoms): 142 to 190 s each on 16 vCPUs (AMD EPYC).", "r²SCAN single point with a search for lower states in our DFT code, 4 runs (209 to 210 atoms): 204 to 1,558 s each on 16 vCPUs (AMD EPYC, Intel Xeon).", "r²SCAN rough single points on the proposed forms in our DFT code (209 atoms): 91 s on 16 vCPUs (Intel Xeon).", "relaxations with a learned potential, and not DFT, 6 runs (209 atoms): 6 to 14 s each on one shared H100.", "HSE06 relaxation in our DFT code, 8 runs (209 to 210 atoms): 417 to 2,511 s each on 16 vCPUs (AMD EPYC, AMD EPYC 9755, Intel Xeon, Intel Xeon 6975P-C).", "HSE06 single point with a search for lower states in our DFT code (210 atoms): 40 s on one H200.", "HSE06 single point with a search for lower states in our DFT code, 4 runs (209 atoms): 1,100 to 5,719 s each on 16 vCPUs (AMD EPYC, Intel Xeon).", "HISS single point with a search for lower states in our DFT code, 4 runs (209 atoms): 87 to 114 s each on one H100.", "HISS single point with a search for lower states in our DFT code (210 atoms): 93 s on one H200.", "TASK single point with a search for lower states in our DFT code, 4 runs (209 atoms): 18 to 31 s each on one H100.", "TASK single point with a search for lower states in our DFT code (210 atoms): 315 s on 16 vCPUs (AMD EPYC).", "HSE06 single point with a search for lower states in our DFT code, 5 runs (209 atoms): 39 to 83 s each on one H100.", "r²SCAN relaxation in our DFT code (210 atoms): 16 s on one H100.", "HSE06 relaxation in our DFT code (420 atoms): 94 s on one H200.", "HSE06 relaxation in our DFT code, 4 runs (419 atoms): 42 to 78 s each on one H100."]}